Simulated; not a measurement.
{"formula": "SrGe4O9", "space_group": "P321", "property": "piezoelectric response", "method": {"name": "r²SCAN, from the Berry phases and stresses of strained cells, the Born charges and the vibrations at Γ, at 0 K", "program": "dft", "known_error": "In our tests of r²SCAN on three crystals like wurtzite, d₃₃ was 2 to 20% from the measured one, and a soft crystal's coefficients, or those whose electrons' and atoms' parts largely cancel, can be much further off."}, "notes": ["The coefficients are the independent ones of one domain, in Voigt's notation, with x along a and y in the plane of a and b. e is for a held strain, and d for a free crystal.", "The remaining notes are on the crystal's structure and ground state.", "The gap in r²SCAN is typically 20 to 30% too narrow, by our tests."], "caution": "Some of these results are doubtful; see the notes after them.", "structure": {"cell": {"a": 11.377, "c": 4.77}, "sites": [["Sr", "3e", 0.3273, 0, 0], ["Ge", "1a", 0, 0, 0], ["Ge", "2d", "1/3", "2/3", 0.1075], ["Ge", "3f", 0.8204, 0, 0.5], ["Ge", "6g", 0.1499, 0.6591, 0.6007], ["O", "3f", 0.5112, 0, 0.5], ["O", "6g", 0.0608, 0.1545, 0.237], ["O", "6g", 0.1102, 0.7851, 0.7056], ["O", "6g", 0.1799, 0.5776, 0.8785], ["O", "6g", 0.2498, 0.5105, 0.3285]], "relaxed_in": "r²SCAN", "starting_structure": "a measured one from the Crystallography Open Database"}, "values": {"largest_longitudinal_e_C_per_m2": 0.01, "largest_longitudinal_d_pC_per_N": 0.0, "largest_shear_d_pC_per_N": 2.1, "size_of_hydrostatic_d_pC_per_N": 0.0, "largest_longitudinal_g_mV_m_per_N": 0.1, "largest_thickness_coupling_k2_percent": 0.0, "largest_shear_thickness_coupling_k2_percent": 0.1, "largest_clamped_film_e31f_C_per_m2": 0.1, "largest_harvesting_figure_GPa": 0.1, "e_C_per_m2": {"e11": -0.01, "e14": -0.09}, "d_pC_per_N": {"d11": 0.0, "d14": -2.1}, "elastic_constants_GPa": {"C11": 147, "C12": 71.6, "C13": 64.9, "C33": 208, "C44": 43.0, "C14": 5.8}}, "ground_state": {"method": "r²SCAN", "program": "dft", "energy_above_hull_meV_per_atom": 0, "magnetic_order": "none"}, "notes_on_the_results": {"notes": ["The longitudinal e is largest in size along a, at −0.01 C/m². Of that, −0.04 comes from the electrons with the atoms held, and +0.03 from the atoms' shifts.", "A plate's most nearly longitudinal thickness vibration has a coupling k² of under 0.1%, however the plate is cut. A shear thickness vibration's k² is up to 0.1%, with the normal along (x, y, z) = (0.00, 0.80, 0.60).", "In a film that its substrate holds in the plane, the transverse coefficient e₃₁,f, which is the charge on its faces for a stretch in the plane, is up to 0.10 C/m² in size, with the film's normal along a. The harvesting figure e₃₁,f²/ε is up to 0.1 GPa, with the normal along a, where the film's relative permittivity is 10.9.", "In size, the largest longitudinal d is 0.0 pC/N, along a. The largest voltage coefficient g of a plate with electrodes on its faces, which is d over the free crystal's permittivity, both along its normal, is 0.1 mV m/N, along a. The largest shear coefficient of any cut is 2.1 pC/N in size, with the field along any direction normal to c, and the shear in the plane normal to the field. The crystal isn't polar, so an equal pressure on all sides gives no polarisation.", "No total e here reaches 0.1 C/m², and two programs' values can differ by 0.02 C/m², so e and the figures that follow from it are rough."]}, "run_times": {"this_property": ["r²SCAN DFPT Γ-point phonons, permittivity and Born charges with their ground state (42 atoms, 20 k-points, 96-point k-mesh for the field's response in a reduced basis): 26 min on 16 vCPUs (AMD EPYC).", "r²SCAN single point with Berry-phase polarisation, 5 runs (42 atoms, 54 k-points): 90 s to 2.1 min each on 16 vCPUs (AMD EPYC), summing to 9.4 min.", "Together these used 9.3 vCPU-hours."]}}